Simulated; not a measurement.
{"series": "Scattering at CoAl(110), with an ordered layer", "what_changes": "the layer", "about": "These values are gathered from the members' own records, and the series may have further members that aren't given here. A pair of members is compared in the methods that have both. The methods disagree on it if two put it in opposite orders, each by more than any stated margin, and it's otherwise too close to tell if one is within that margin. Signs are counted likewise. A percentage is null where the mean size is within the margin. Agreement between methods doesn't show that they're right.", "quantities": [{"quantity": "drift_lost", "methods_and_checks": [{"for": ["flat and bare"], "about": "Plane-wave PAW DFT in the DFT code gave the probabilities with which the face reflects each Bloch state at the Fermi level of a half-infinite crystal into each other one. Boltzmann's equation then gave what that costs a current along the face, with the crystal's own band velocities and one mean free path for all states. Nothing is fitted. Each face is flat, and was relaxed in r²SCAN in its smallest repeat. All methods share those structures. Faces and their endings were chosen by their geometry, and not by their energies. drift_lost is 0 for a face that keeps every electron's velocity along it, and 1 for a diffuse one, and it passes 1 where electrons are turned back. One minus it is the specularity that gives a thick film the same resistivity under Fuchs' boundary condition on this crystal's own Fermi surface. That isn't the one that the free-electron formula would fit, nor the share that keeps its wavevector. The added resistivity times the thickness is for one such face on a film that is much thicker than the mean free path, and doesn't depend on that path. Both are means over the current's directions in the face, unless one is named. A point defect's cross-section is the rise in drift_lost over the flat bare face's, times the area for each defect. The atoms are frozen. Left out are roughness on scales beyond the cell, any conduction by surface states or by a covering layer itself, collisions while an electron lingers at the face, and a thin film's own quantised bands. This method missed its lab check. The main method differed from 14 measured rises in resistivity of thin single-crystal films, of 6 elemental metals, by a factor of 1.8 on average (all too low), with a guessed roughness or cover and the other face diffuse. In the one magnet it was over fourfold too low. It differed from 12 measured effects of covering or roughening a face by a factor of 2.0 on average, and on differences between one metal's covers did hardly better than predicting none. Nearly all of those measurements are from one laboratory. No compound has a firm check. Earlier calculations of scattering at faces missed too. For adsorbates in eight small cells, a cutoff of 570 eV, a thicker slab and a denser self-consistent mesh each moved drift_lost by at most 1.5%, four times the summed k-points by at most 3% (but one bare face's by 7%), and a deeper and finer relaxation by at most 6%. Cells 1.5 times as wide moved it by at most 3% for four rough faces and by +13% for an oxidised one, and raised four lone adsorbates' cross-sections by 0 to 23%. A smearing of 0.2 eV can itself change a face's reflections. Quantum wave packets, in tight-binding models fitted to DFT, were run on wide unrelaxed films 4 to 10 nm thick, with a lifetime of 15 fs. Their rise over the bulk's resistivity was the following multiple of this model's for the same finite film: 1.07 to 1.4 for rough Cu(111) and Cu(100), 1.4 to 1.6 for rough Rh(111), 1.6 to 2.4 for rough Mo(100), 0.8 to 0.9 for flat Cu(111), 1.2 to 1.3 for flat Rh(111), and 1.6 to 1.9 for flat Mo(100). On flat Cu(100) they gave a rise of 2 to 4%, where this model gives under 0.5%."}, {"for": ["an ordered layer of H, with one on each of the face's smallest repeats", "an ordered layer of O, with one on each of the face's smallest repeats"], "about": "Plane-wave PAW DFT in the DFT code gave the probabilities with which the face reflects each Bloch state at the Fermi level of a half-infinite crystal into each other one. Boltzmann's equation then gave what that costs a current along the face, with the crystal's own band velocities and one mean free path for all states. Nothing is fitted. Structures were relaxed in r²SCAN (with rVV10 under a sheet), in cells about 1 nm wide, but for steps and ordered layers. A learned potential first relaxed any defects and roughness, and annealed or melted any cover that was laid at random, which may have ordered. All methods share those structures. Faces and their endings were chosen by their geometry, and not by their energies. drift_lost is 0 for a face that keeps every electron's velocity along it, and 1 for a diffuse one, and it passes 1 where electrons are turned back. One minus it is the specularity that gives a thick film the same resistivity under Fuchs' boundary condition on this crystal's own Fermi surface. That isn't the one that the free-electron formula would fit, nor the share that keeps its wavevector. The added resistivity times the thickness is for one such face on a film that is much thicker than the mean free path, and doesn't depend on that path. Both are means over the current's directions in the face, unless one is named. A point defect's cross-section is the rise in drift_lost over the flat bare face's, times the area for each defect. The atoms are frozen. Left out are roughness on scales beyond the cell, any conduction by surface states or by a covering layer itself, collisions while an electron lingers at the face, and a thin film's own quantised bands. This method missed its lab check. The main method differed from 14 measured rises in resistivity of thin single-crystal films, of 6 elemental metals, by a factor of 1.8 on average (all too low), with a guessed roughness or cover and the other face diffuse. In the one magnet it was over fourfold too low. It differed from 12 measured effects of covering or roughening a face by a factor of 2.0 on average, and on differences between one metal's covers did hardly better than predicting none. Nearly all of those measurements are from one laboratory. No compound has a firm check. Earlier calculations of scattering at faces missed too. For adsorbates in eight small cells, a cutoff of 570 eV, a thicker slab and a denser self-consistent mesh each moved drift_lost by at most 1.5%, four times the summed k-points by at most 3% (but one bare face's by 7%), and a deeper and finer relaxation by at most 6%. Cells 1.5 times as wide moved it by at most 3% for four rough faces and by +13% for an oxidised one, and raised four lone adsorbates' cross-sections by 0 to 23%. A smearing of 0.2 eV can itself change a face's reflections. Quantum wave packets, in tight-binding models fitted to DFT, were run on wide unrelaxed films 4 to 10 nm thick, with a lifetime of 15 fs. Their rise over the bulk's resistivity was the following multiple of this model's for the same finite film: 1.07 to 1.4 for rough Cu(111) and Cu(100), 1.4 to 1.6 for rough Rh(111), 1.6 to 2.4 for rough Mo(100), 0.8 to 0.9 for flat Cu(111), 1.2 to 1.3 for flat Rh(111), and 1.6 to 1.9 for flat Mo(100). On flat Cu(100) they gave a rise of 2 to 4%, where this model gives under 0.5%."}], "members": [{"member": "flat and bare"}, {"member": "an ordered layer of H, with one on each of the face's smallest repeats"}, {"member": "an ordered layer of O, with one on each of the face's smallest repeats"}]}]}